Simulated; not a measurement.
{"material": "amorphous CaGeO₃ on 4H-SiC", "family": "amorphous insulators on GaN and silicon carbide", "design": {"channel": "4H-SiC", "host": "Ca", "guest": "Ge", "share": 0.5, "nitrogen": 0}, "what": "one cell of amorphous CaGeO₃", "formula": "Ca23Ge23O69", "method": "Quenched from the melt with the learned potential PET-MAD, which also gave the vibrations, and relaxed with its cell in r²SCAN (our DFT code). The gap with vibrations is from one snapshot, so its difference from the gap at rest is noisy. A gap is at Γ. It passes over one filled level for every 20 anions, and up to as many empty ones that are spread over fewer than ten atoms. The optical permittivity is from r²SCAN in VASP.", "check_against_measurements": {"summary": "Barriers for holes were compared with 18 photoemission values from three groups, mostly of simple oxides on GaN. A change of insulator within one group's values was 0.63 eV off, against 1.03 eV for predicting no change, but among the metal oxides alone it was hardly better than predicting no change. Barriers for electrons failed the same check (1.6 eV off, no better than no change), and oxynitrides, the interface's own dipole and the other properties are unchecked.", "properties": {"barrier for holes": {"bar": "missed, with an error in a change of 0.63 eV, where 0.5 was allowed and predicting no change gives 1.03", "least_change_taken_as_resolved": "0.65 eV"}}, "failed": {"barrier for electrons": "an error in a change of 1.63 eV, against a bar of 0.50 and 1.60 for predicting no change"}}, "known_limit": "Against 12 measured cases on GaN and SiC, ten of this method's conduction edges were within about 0.8 eV, as often high as low. MgO's was about 3 eV too low, and that of an oxide of Al and Ti 1.5 eV too high. So a change in the barrier for electrons between insulators was no better than predicting none.", "caveats": ["By our own rule, a cell is partly crystallised if its cations' strongest Bragg peak is over half a perfect crystal's. Glassy ones have 0.15 to 0.4 of it, and some lie between.", "The hybrid's gaps of these glasses can miss those of real films by about 2 eV either way. Silica's is 9.9 eV against a measured 8.9 (Afanas'ev and Stesmans, 2000), and MgO's barriers on GaN are 2.3 eV for holes and 0.1 for electrons, against a measured 1.2 and 2.8 (Supardan and colleagues, 2019)."], "quench_ps": 13.8, "partly_crystallised": false, "density_g_cm3": 3.474, "optical_permittivity_zz": 2.833, "gap_ev": {"r2scan": 3.585, "hse06": 4.652, "dielectric_dependent_pbe0": 6.379, "dielectric_dependent_pbe0_with_vibrations": 5.944}, "cations": {"Ca": {"anions_around": 5.739, "median_bond_angstrom": 2.367}, "Ge": {"anions_around": 4.13, "median_bond_angstrom": 1.766}}, "largest_force_left_ev_angstrom": 0.023, "structure_from_learned_potential": {"lattice_angstrom": [[12.143, 0.0, 0.0], [0.0, 12.143, 0.0], [0.0, 0.0, 12.143]], "sites_fractional": [["O", 0.7906, 0.1967, 0.8698], ["Ge", 0.9318, 0.8624, 0.7984], ["Ge", 0.3697, 0.0189, 0.8504], ["O", 0.2138, 0.3547, 0.4849], ["O", 0.0148, 0.4365, 0.3987], ["O", 0.0786, 0.2348, 0.672], ["O", 0.89, 0.2374, 0.146], ["Ca", 0.1812, 0.1254, 0.9884], ["O", 0.3473, 0.5786, 0.1338], ["O", 0.213, 0.7927, 0.0454], ["O", 0.5966, 0.8835, 0.668], ["O", 0.0952, 0.1822, 0.4381], ["O", 0.371, 0.7004, 0.8767], ["O", 0.5663, 0.2573, 0.7471], ["O", 0.2132, 0.7985, 0.6724], ["Ge", 0.4345, 0.8461, 0.363], ["Ge", 0.7849, 0.0547, 0.9099], ["O", 0.1123, 0.2845, 0.9094], ["O", 0.699, 0.2501, 0.5571], ["Ge", 0.9325, 0.5379, 0.3297], ["Ca", 0.5875, 0.0876, 0.666], ["Ca", 0.1684, 0.6478, 0.159], ["Ge", 0.1505, 0.4757, 0.434], ["Ge", 0.1166, 0.8797, 0.6004], ["Ca", 0.9294, 0.059, 0.1432], ["O", 0.2316, 0.9891, 0.8641], ["Ca", 0.2046, 0.8045, 0.8699], ["Ca", 0.6538, 0.4302, 0.2822], ["Ca", 0.6792, 0.8653, 0.5009], ["O", 0.8295, 0.1484, 0.3817], ["O", 0.9579, 0.4475, 0.9187], ["O", 0.1534, 0.5601, 0.5486], ["O", 0.5665, 0.5979, 0.2626], ["O", 0.7734, 0.565, 0.009], ["O", 0.4462, 0.9194, 0.9293], ["Ca", 0.8736, 0.4196, 0.0905], ["O", 0.1626, 0.2858, 0.2595], ["O", 0.8396, 0.4455, 0.2758], ["O", 0.4211, 0.0263, 0.7189], ["Ge", 0.9047, 0.0279, 0.4225], ["O", 0.3189, 0.8736, 0.4467], ["Ca", 0.8657, 0.6118, 0.8633], ["O", 0.9859, 0.8723, 0.6656], ["O", 0.1489, 0.4953, 0.801], ["Ca", 0.4682, 0.1421, 0.3214], ["O", 0.0669, 0.9884, 0.0537], ["O", 0.3826, 0.5415, 0.484], ["O", 0.6284, 0.4277, 0.8854], ["Ge", 0.7086, 0.3839, 0.6127], ["Ca", 0.9728, 0.2713, 0.3086], ["Ca", 0.0838, 0.6354, 0.6933], ["Ca", 0.2246, 0.3721, 0.6792], ["O", 0.9029, 0.6039, 0.6774], ["O", 0.3726, 0.3271, 0.346], ["O", 0.7981, 0.8018, 0.7895], ["Ge", 0.4727, 0.7714, 0.9439], ["O", 0.6043, 0.7649, 0.8808], ["Ca", 0.3658, 0.5139, 0.9485], ["Ge", 0.4252, 0.4064, 0.4582], ["O", 0.5659, 0.4206, 0.4378], ["O", 0.7891, 0.4648, 0.5277], ["Ge", 0.2289, 0.2455, 0.381], ["Ge", 0.6709, 0.2938, 0.8478], ["O", 0.4907, 0.9555, 0.2935], ["O", 0.0988, 0.8233, 0.4715], ["Ge", 0.8257, 0.6051, 0.5584], ["Ca", 0.9501, 0.2858, 0.8003], ["O", 0.0102, 0.7569, 0.8559], ["O", 0.3874, 0.7344, 0.2821], ["O", 0.7105, 0.6853, 0.5466], ["O", 0.1613, 0.0183, 0.5881], ["O", 0.2049, 0.542, 0.3202], ["Ge", 0.6634, 0.8581, 0.79], ["O", 0.498, 0.1431, 0.1339], ["Ca", 0.2606, 0.6855, 0.4364], ["O", 0.5899, 0.46, 0.6525], ["Ge", 0.4659, 0.2225, 0.0178], ["O", 0.6243, 0.0613, 0.482], ["O", 0.6785, 0.3866, 0.1045], ["Ge", 0.6485, 0.4969, 0.0143], ["O", 0.6776, 0.0011, 0.8271], ["O", 0.173, 0.4853, 0.0366], ["O", 0.6381, 0.2324, 0.3136], ["Ge", 0.1633, 0.9032, 0.1214], ["O", 0.9409, 0.071, 0.5576], ["Ge", 0.4839, 0.3722, 0.7008], ["O", 0.7703, 0.0374, 0.0481], ["O", 0.9087, 0.9957, 0.855], ["Ca", 0.3994, 0.8686, 0.6174], ["O", 0.531, 0.5763, 0.031], ["Ge", 0.072, 0.1347, 0.5723], ["O", 0.4843, 0.7755, 0.0889], ["O", 0.6007, 0.2165, 0.9576], ["O", 0.3024, 0.125, 0.3946], ["O", 0.3964, 0.3423, 0.0431], ["O", 0.9976, 0.017, 0.3142], ["Ca", 0.4356, 0.9619, 0.1185], ["Ca", 0.9738, 0.793, 0.3401], ["Ge", 0.1037, 0.4295, 0.9242], ["Ca", 0.6991, 0.2003, 0.1299], ["O", 0.8356, 0.9045, 0.4178], ["Ca", 0.1871, 0.981, 0.3603], ["O", 0.3812, 0.4142, 0.7853], ["O", 0.4112, 0.3232, 0.5834], ["Ge", 0.4665, 0.6489, 0.1724], ["O", 0.5145, 0.792, 0.4712], ["O", 0.2615, 0.0035, 0.1594], ["O", 0.124, 0.8318, 0.2413], ["Ge", 0.6947, 0.1756, 0.4312], ["Ca", 0.2863, 0.4089, 0.186], ["O", 0.3742, 0.1391, 0.9358], ["O", 0.9019, 0.6352, 0.4356], ["Ca", 0.5587, 0.6098, 0.4596], ["O", 0.7727, 0.352, 0.7406], ["O", 0.9894, 0.6246, 0.2334]]}, "structure_after_r2scan": {"lattice_angstrom": [[12.341, 0.268, -0.046], [0.268, 11.716, 0.319], [-0.046, 0.319, 12.235]], "sites_fractional": [["O", 0.7973, 0.1979, 0.8793], ["Ge", 0.929, 0.8548, 0.7952], ["Ge", 0.382, 0.0089, 0.8542], ["O", 0.2195, 0.3445, 0.4901], ["O", 0.0146, 0.4325, 0.4042], ["O", 0.0736, 0.2451, 0.6686], ["O", 0.8863, 0.2417, 0.1467], ["Ca", 0.1985, 0.1284, 0.986], ["O", 0.3491, 0.575, 0.1397], ["O", 0.2057, 0.7859, 0.0466], ["O", 0.5985, 0.8952, 0.6642], ["O", 0.1025, 0.1739, 0.4396], ["O", 0.3732, 0.7108, 0.8707], ["O", 0.5735, 0.2624, 0.7522], ["O", 0.2122, 0.7849, 0.6724], ["Ge", 0.4259, 0.8463, 0.3744], ["Ge", 0.7863, 0.0484, 0.9112], ["O", 0.1165, 0.2884, 0.9045], ["O", 0.6879, 0.2418, 0.5552], ["Ge", 0.9314, 0.5407, 0.3299], ["Ca", 0.5677, 0.0997, 0.652], ["Ca", 0.1594, 0.6454, 0.166], ["Ge", 0.1457, 0.4711, 0.4428], ["Ge", 0.1169, 0.8789, 0.6032], ["Ca", 0.934, 0.059, 0.1393], ["O", 0.2467, 0.983, 0.874], ["Ca", 0.2033, 0.7991, 0.8705], ["Ca", 0.6582, 0.438, 0.2816], ["Ca", 0.6695, 0.8702, 0.4944], ["O", 0.8242, 0.1594, 0.3904], ["O", 0.9571, 0.4534, 0.9171], ["O", 0.1495, 0.5456, 0.5621], ["O", 0.5552, 0.6014, 0.2729], ["O", 0.766, 0.5883, 0.0157], ["O", 0.4687, 0.9095, 0.9306], ["Ca", 0.8694, 0.4295, 0.0885], ["O", 0.1635, 0.2888, 0.2633], ["O", 0.8443, 0.4487, 0.2735], ["O", 0.4162, 0.0249, 0.7182], ["Ge", 0.9028, 0.0326, 0.4315], ["O", 0.3132, 0.8752, 0.4565], ["Ca", 0.8399, 0.6048, 0.8513], ["O", 0.9886, 0.8575, 0.6649], ["O", 0.1607, 0.5077, 0.8142], ["Ca", 0.4729, 0.1371, 0.3165], ["O", 0.0753, 0.0035, 0.0499], ["O", 0.3849, 0.5344, 0.4928], ["O", 0.6851, 0.442, 0.8786], ["Ge", 0.7043, 0.3789, 0.6022], ["Ca", 0.9737, 0.2677, 0.3064], ["Ca", 0.0713, 0.6376, 0.6979], ["Ca", 0.2214, 0.3797, 0.6842], ["O", 0.8998, 0.5849, 0.6727], ["O", 0.3736, 0.3251, 0.3472], ["O", 0.7973, 0.8017, 0.7789], ["Ge", 0.4872, 0.7436, 0.9458], ["O", 0.6132, 0.7529, 0.8724], ["Ca", 0.3512, 0.5169, 0.9366], ["Ge", 0.4283, 0.3977, 0.4567], ["O", 0.5668, 0.4093, 0.4354], ["O", 0.7781, 0.4645, 0.5125], ["Ge", 0.2316, 0.2409, 0.3842], ["Ge", 0.6826, 0.2984, 0.843], ["O", 0.4919, 0.9449, 0.2946], ["O", 0.098, 0.8338, 0.4725], ["Ge", 0.8238, 0.6008, 0.5542], ["Ca", 0.952, 0.2882, 0.8014], ["O", 0.0049, 0.7416, 0.8578], ["O", 0.3698, 0.7415, 0.2915], ["O", 0.7085, 0.6867, 0.5483], ["O", 0.1609, 0.0184, 0.6132], ["O", 0.1996, 0.5498, 0.3347], ["Ge", 0.6625, 0.8623, 0.7879], ["O", 0.5064, 0.1395, 0.1295], ["Ca", 0.2563, 0.6825, 0.454], ["O", 0.5887, 0.4651, 0.644], ["Ge", 0.4715, 0.2226, 0.0104], ["O", 0.6084, 0.0668, 0.4677], ["O", 0.6702, 0.4013, 0.1048], ["Ge", 0.6507, 0.5113, 0.003], ["O", 0.6775, 0.0054, 0.8303], ["O", 0.1639, 0.4835, 0.045], ["O", 0.6357, 0.2381, 0.3012], ["Ge", 0.169, 0.9055, 0.1173], ["O", 0.9467, 0.0738, 0.5611], ["Ge", 0.4849, 0.3756, 0.6941], ["O", 0.777, 0.0304, 0.05], ["O", 0.9076, 0.9895, 0.8522], ["Ca", 0.3968, 0.8604, 0.6303], ["O", 0.5242, 0.581, 0.9806], ["Ge", 0.0727, 0.1392, 0.577], ["O", 0.4851, 0.7632, 0.0923], ["O", 0.6051, 0.2365, 0.9588], ["O", 0.3081, 0.1147, 0.3883], ["O", 0.3884, 0.3404, 0.0334], ["O", 0.9894, 0.0256, 0.319], ["Ca", 0.4464, 0.9559, 0.1143], ["Ca", 0.9742, 0.802, 0.3427], ["Ge", 0.1012, 0.4356, 0.9285], ["Ca", 0.7003, 0.2041, 0.1262], ["O", 0.835, 0.9081, 0.4319], ["Ca", 0.1818, 0.9832, 0.3556], ["O", 0.3831, 0.4239, 0.7738], ["O", 0.4257, 0.3062, 0.5838], ["Ge", 0.4462, 0.6571, 0.1952], ["O", 0.5069, 0.7848, 0.4822], ["O", 0.2713, 0.9995, 0.1485], ["O", 0.1214, 0.8409, 0.2403], ["Ge", 0.6865, 0.1812, 0.4251], ["Ca", 0.2887, 0.4004, 0.1811], ["O", 0.3885, 0.1366, 0.9298], ["O", 0.8986, 0.638, 0.434], ["Ca", 0.5614, 0.6, 0.4765], ["O", 0.7759, 0.3411, 0.7242], ["O", 0.9863, 0.6349, 0.2361]]}, "run_times": ["r²SCAN and HSE06 on the channel's crystal in our DFT code (8 atoms): 8 s on 16 vCPUs (Intel Xeon).", "melt, quench and vibrations of the glass with PET-MAD, 6 runs (115 atoms): 1,063 to 2,208 s each on 4 vCPUs (AMD EPYC, Intel Xeon).", "r²SCAN relaxation of the glass in our DFT code, 6 runs (115 atoms): 209 to 1,863 s each on 16 vCPUs (Intel Xeon).", "levels of the glass in our DFT code, once with HSE06 and twice with dielectric-dependent PBE0, 6 runs (115 atoms): 537 to 1,108 s each on 16 vCPUs (Intel Xeon).", "melt and quench of the insulator on the channel with PET-MAD, 10 runs (285 atoms): 539 to 1,440 s each on 16 vCPUs (AMD EPYC, Intel Xeon).", "r²SCAN relaxation of the stack in our DFT code, 10 runs (381 atoms): 251 to 680 s each on 16 vCPUs (Intel Xeon)."]}